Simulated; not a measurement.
{"formula": "Ni8PdPt6", "space_group": "C2/m", "property": "band gap", "method": {"name": "HSE06, without phonons or spin–orbit coupling", "program": "dft", "known_error": "In our tests HSE06 closed several narrow gaps, of up to 0.3 eV, and an optical one of 0.75 eV. A zero can also be false where the real crystal has a lower symmetry."}, "notes": ["The remaining notes are on the crystal's structure and ground state.", "r²SCAN can give a metal moments that are too large, or that the real one lacks, and can choose the wrong order."], "values": {"band_gap_eV": 0.0}, "structure": {"cell": {"a": 8.267, "b": 11.23, "c": 5.894, "beta": 134.6}, "sites": [["Ni", "4g", 0, 0.3325, 0], ["Ni", "4i", 0.4004, 0, 0.5965], ["Ni", "8j", 0.1035, 0.1671, 0.4048], ["Pd", "2a", 0, 0, 0], ["Pt", "4i", 0.2122, 0, 0.796], ["Pt", "8j", 0.1986, 0.3302, 0.7947]], "relaxed_in": "r²SCAN", "starting_structure": "a calculated one from the Alexandria database"}, "ground_state": {"method": "r²SCAN", "program": "dft", "energy_above_hull_meV_per_atom": 33, "band_gap_eV": 0.0, "band_gap_with_spin_orbit_eV": 0.0, "magnetic_order": "ferromagnetic"}, "notes_on_the_results": {"notes": ["Neither spin has a gap at the Fermi level in HSE06."]}, "run_times": {"this_property": ["HSE06 single point with band energies (15 atoms, 75 k-points, bands at 17 k-points, spin-polarised): 3.1 min on 16 vCPUs (AMD EPYC).", "HSE06 single point (15 atoms, 75 k-points, spin-polarised): 3.2 min on 16 vCPUs (AMD EPYC).", "Together these used 1.7 vCPU-hours."]}}